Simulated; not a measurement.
{"title": "Next cycle's ligand exchange, on α-cristobalite SiO₂(101) with 4.9 single silanols per nm²: first ZrCl₄ binds at O–H and loses Cl as HCl; then H₂O replaces the grafted group's Cl with OH, releasing HCl (three times); and in this step SiMe₃(NMe₂) binds at the grafted group's O–H and loses NMe₂ as HNMe₂", "sort": "next cycle's ligand exchange", "process": "Steps of this sort occur in an inhibitor's adsorption for area-selective deposition. These molecules and this surface are one of many combinations that were calculated for comparison, and need not be a working process.", "equation": "Zr–O–H* + SiMe₃(NMe₂) → Zr–O–SiMe₃* + HNMe₂", "notation": "A star marks what is bound to the surface. The atoms before a grafted atom count the surface's hydrogens that its ligands have taken, and it may be bonded to more. Me is methyl and NMe₂ is dimethylamido.", "surface": "α-cristobalite SiO₂(101) with 4.9 single silanols per nm², carrying the product of O–H* + ZrCl₄ → O–ZrCl₃* + HCl, and then of O–ZrCl₃* + H₂O → O–ZrCl₂(OH)* + HCl, and then of O–ZrCl₂(OH)* + H₂O → O–ZrCl(OH)₂* + HCl, and then of O–ZrCl(OH)₂* + H₂O → O–Zr(OH)₃* + HCl. Its Zr atom is bonded to one O and one OH of the face's own", "molecules": ["ZrCl₄, zirconium tetrachloride", "H₂O, water", "SiMe₃(NMe₂), (dimethylamino)trimethylsilane (DMATMS)", "HNMe₂, dimethylamine"], "series": [{"series": "on α-cristobalite SiO₂(101) with 4.9 single silanols per nm²: first ZrCl₄ binds at O–H and loses Cl as HCl; then H₂O replaces the grafted group's Cl with OH, releasing HCl (three times); and in this step a precursor of Si binds at the grafted group's O–H and loses NMe₂ as HNMe₂", "what_changes": "the rest of the precursor", "here": "SiMe₃(NMe₂)"}, {"series": "on α-cristobalite SiO₂(101) with 4.9 single silanols per nm², at a grafted M–OH: SiMe₃(NMe₂) binds at O–H and loses NMe₂ as HNMe₂", "what_changes": "the hydroxide or amide that is grafted beneath", "here": "Zr(OH)₃"}], "method": {"slab": "The slab was cut from the bulk crystal, with two sheets of tetrahedra. Its lowest layers are held at the bulk's places, and their cut bonds are capped with H. Its top was annealed with the learned potential PET-MAD-S 1.6, and r²SCAN+rVV10 then chose among several forms. The cell has r²SCAN+rVV10's own lattice constants. For this record DFT relaxed all but the 40 held atoms of the slab's 118 (ZrSi₃₂H₁₈O₆₇), in a periodic cell of 12.86 by 12.86 Å at 99° (1.63 nm²) that is 27.5 Å high. Any DFT that went into making the slab beforehand, as for its lattice constants, was done in our DFT code, another plane-wave PAW code.", "dft": "Plane-wave PAW DFT in VASP 6.6.1, with a cutoff of 500 eV, the Γ point alone, Gaussian smearing of 0.01 eV and a dipole correction. Each gas is one molecule in a box, at the same cutoff. The PAW datasets are VASP's C_GW_new, H_GW, N_GW_new, O_GW_new, Si and Zr_sv_GW, whose projectors are applied in real space on slabs. Structures were converged on r²SCAN+rVV10's own forces, to 0.03 eV/Å unless a doubt says otherwise, by our optimiser, in which a learned potential only chooses the next point. Each energy is then a single point from a fresh start, with its total moment held at a whole number. Where a closed shell on a slab had orbitals that polarise easily, or a narrow gap, a start with opposed moments was tried too, and a triplet if that won, if the gap was narrow or, in r²SCAN+rVV10, if one atom had filled and empty levels close together. A molecule with a small gap was tried at other total moments. Other methods began from r²SCAN+rVV10's moments, and on a slab kept an open shell's total. The lowest state is given, and that search can miss a lower one. The values in HSE06-D3(BJ), rev-vdW-DF2 and RPBE are such single points on r²SCAN+rVV10's structures, and not those methods' own minima or saddles. RPBE has no dispersion term, so can put a state that dispersion binds, as it does a large adsorbed molecule, far too high. Short launches in RPBE start each run, seed its spins, and print the charges of r²SCAN+rVV10's orbitals, which they then hold still. Their energies and forces, of which VASP can warn, aren't used.", "search": "Paths were searched with the potential PET-MAD (PET-MAD-S 1.6, learned from r²SCAN without spin), with D3(BJ) added. From 6 choices of reacting atoms it relaxed 222 poses with the bonds half made, tried to climb from 32 of them to saddles, and drove the bonds from 20 other starts, and found 23 paths, repeats included. The choices were of these sorts: at an OH bonded to one Zr, with that group's own hydrogen; at an OH bonded to one Zr, whose proton is passed on by an OH bonded to one Zr; at an OH bonded to one Zr, whose proton is passed on by an OH bonded to one Si and one Zr; at an OH bonded to one Zr, whose proton is passed on by an OH bonded to one Si. A second learned potential made 172 further searches for saddles and relaxed 200 poses of the adsorbed gas. The path that is given began as the second potential's proposal. 7 of the lowest paths were then tried in DFT. The record gives one that runs downhill from the gas if there is one, and otherwise the lowest, preferring those without side reactions. Each saddle has a negative curvature in DFT, and was followed down on both sides. A lower path, or another reaction altogether, may exist. Any barrier between the gas and the path's start wasn't searched for in DFT.", "zero_point_terms": "They are harmonic, from the vibrations of 10 atoms at and around the reacting bonds, with all the others held. Each is for r²SCAN+rVV10's own states, and needn't suit a method whose value is between others. None is given for a value whose free molecule isn't wholly among those atoms. DFT's are from central differences of 0.03 Å, which soften the turning of an X–H, so that a free H₂'s or HF's reads up to about 200i cm⁻¹. "}, "known_errors": ["This sort of step missed our check against measurements. Against 4 measured apparent activation energies, of silanes with silica's OH and of water with Al–CH₃, with zero-point terms added, r²SCAN+rVV10 was off by 0.27 eV on average (31% of their mean size), and too low in 2. On the same structures the error was 0.26 eV (30%) in HSE06-D3(BJ), 0.28 eV (33%) in rev-vdW-DF2, 0.48 eV (56%) in RPBE. Of 5 differences over 0.3 eV between those cases, r²SCAN+rVV10 had the right sign in 3, and was off by 0.45 eV (55%) on average. One reference was measured in supercritical CO₂, and one is our slope through two measured rates. No barrier of a metal precursor, or on a nitride, was checked. As a rough test of energies, one molecule's ligand exchanges in r²SCAN+rVV10 released this share of a whole cycle's measured heat, which includes the film's condensation: 72% for Al₂O₃. These checks, and any counts of repeated searches, are from calculations in our DFT code, another code. On our DFT code's structures for 81 cases, VASP's barriers and energies differed from that code's by a mean 0.016 eV in r²SCAN+rVV10 (1.4% of their mean size), by 0.009 eV or less in HSE06-D3(BJ) and RPBE (under 1%), and by 0.031 eV in rev-vdW-DF2 (3%). In the 38 quickest of 64 cases that were repeated whole, r²SCAN+rVV10's values differed by a median 0.013 eV (1%). But three of those searches ended with another path or site, and had values up to fourfold, or 1.5 eV, apart.", "In 97 random steps of this kind, searched with one potential, a second search with twice the tries found a path more than 0.1 eV lower, or one with no barrier, in 16, where barriers averaged 0.9 eV. Three slower ones hadn't ended, and neither search can find a mechanism that wasn't among its routes.", "In our DFT code, a finer k-mesh moved barriers and reaction energies by under 0.01 eV on average (under 1%), and by 0.17 eV at most.", "Energies are electronic ones, extrapolated to no smearing, with no zero-point, thermal or entropy terms and no spin–orbit coupling. They hold for this slab and coverage, and the slab's size wasn't varied for this case."], "doubts": ["Some of these results are doubtful; see the notes after them."], "reacting_bonds": {"site_and_mechanism": "at an OH bonded to one Zr, with that group's own hydrogen", "bonds_to_form": ["H115–N133", "Si119–O114"], "bonds_to_break": ["O114–H115"], "bonds_free_to_break_or_stay": ["Si119–N133"]}, "outcome": "Two saddles were found on the path.", "values": [{"quantity": "barrier", "definition": "The energy of saddle 1 less that of the adsorbed complex. It's the path's largest rise from a minimum to a later saddle. The path itself starts 0.09 eV above the latter, and no barrier between those two was calculated.", "eV": {"r²SCAN+rVV10": 0.57, "HSE06-D3(BJ)": 0.49, "rev-vdW-DF2": 0.44, "RPBE": 0.37}}, {"quantity": "saddle's energy from the gas", "definition": "The energy of saddle 1 less that of the reactants apart. It's negative where the saddle lies below the gas's level.", "eV": {"r²SCAN+rVV10": -0.41, "HSE06-D3(BJ)": -0.37, "rev-vdW-DF2": -0.41, "RPBE": 0.64}, "agreement": "The slab's 3 methods with dispersion agree on the sign, and span 0.04 eV, or 10% of r²SCAN+rVV10's value. RPBE, without dispersion, has the opposite sign to r²SCAN+rVV10."}, {"quantity": "reverse barrier", "definition": "The energy of saddle 1 less that of the path's end. It's the largest such rise on the way back from the path's end.", "eV": {"r²SCAN+rVV10": 0.97, "HSE06-D3(BJ)": 1.01, "rev-vdW-DF2": 0.85, "RPBE": 1.11}, "agreement": "The slab's 3 methods with dispersion span 0.16 eV, or 16% of r²SCAN+rVV10's value.", "zero_point_term_to_add_eV": {"r²SCAN+rVV10": 0.0}}, {"quantity": "largest rise", "definition": "Each method's own largest rise from one state to a later one, between the reactants and the products, among the states that it calculated. In r²SCAN+rVV10 it's from the adsorbed complex to saddle 1.", "eV": {"r²SCAN+rVV10": 0.57, "HSE06-D3(BJ)": 0.49, "rev-vdW-DF2": 0.44, "RPBE": 0.64}}, {"quantity": "adsorption energy", "definition": "The energy of the adsorbed complex less that of the reactants apart. It's negative where the gas binds, before it reacts. Only places near the reacting sites were searched.", "eV": {"r²SCAN+rVV10": -0.98, "HSE06-D3(BJ)": -0.86, "rev-vdW-DF2": -0.85, "RPBE": 0.27}, "agreement": "The slab's 3 methods with dispersion agree on the sign, and span 0.13 eV, or 13% of r²SCAN+rVV10's value. RPBE, without dispersion, has the opposite sign to r²SCAN+rVV10."}, {"quantity": "reaction energy", "definition": "The energy of the products apart less that of the reactants apart. It's negative where the step releases energy. The surface after was relaxed from this path's end, and may not be in its lowest form.", "eV": {"r²SCAN+rVV10": -0.99, "HSE06-D3(BJ)": -1.02, "rev-vdW-DF2": -0.9, "RPBE": -0.83}, "agreement": "The slab's 3 methods with dispersion agree on the sign, and span 0.12 eV, or 12% of r²SCAN+rVV10's value. RPBE, without dispersion, has the same sign as r²SCAN+rVV10."}, {"quantity": "reaction energy to the lowest product found", "definition": "The same equation's energy, to the lowest product of a separate search over sites and conformers, which a learned potential proposed and DFT relaxed. No path to that product was calculated. This case's series take this value. Its route or site, before it relaxed: from another case's search, with the protons on and beside the graft free to move. In it O97 is bonded to H101 and Si73; H101 is bonded to O97; O104 is bonded to Si81 and Zr111; O114 is bonded to H118 and Zr111; O116 is bonded to H117, Si119 and Zr111; H117 is bonded to O116; H118 is bonded to O114; Si119 is bonded to O116, C120, C128 and C124. It's the lower of the two in r²SCAN+rVV10, but in RPBE the product of the plain reaction energy lies lower.", "eV": {"r²SCAN+rVV10": -1.29, "HSE06-D3(BJ)": -1.31, "rev-vdW-DF2": -1.21, "RPBE": -0.66}, "agreement": "The slab's 3 methods with dispersion agree on the sign, and span 0.10 eV, or 8% of r²SCAN+rVV10's value. RPBE, without dispersion, has the same sign as r²SCAN+rVV10."}, {"quantity": "reaction energy before anything leaves", "definition": "The energy of the path's end less that of the reactants apart.", "eV": {"r²SCAN+rVV10": -1.38, "HSE06-D3(BJ)": -1.38, "rev-vdW-DF2": -1.25, "RPBE": -0.46}, "agreement": "The slab's 3 methods with dispersion agree on the sign, and span 0.13 eV, or 9% of r²SCAN+rVV10's value. RPBE, without dispersion, has the same sign as r²SCAN+rVV10."}, {"quantity": "desorption energy of what leaves", "definition": "The energy of the products apart less that of the path's end. It includes the surface's relaxation afterwards, and no barrier to it was searched for.", "eV": {"r²SCAN+rVV10": 0.39, "HSE06-D3(BJ)": 0.36, "rev-vdW-DF2": 0.35, "RPBE": -0.36}, "agreement": "The slab's 3 methods with dispersion agree on the sign, and span 0.04 eV, or 10% of r²SCAN+rVV10's value. RPBE, without dispersion, has the opposite sign to r²SCAN+rVV10."}], "notes": ["Where two minima follow each other on the path, the saddle between them wasn't located. They can differ in conformation or in bonding.", "In the search for the lowest product the protons around the graft could move. So its bridging O usually keeps an H, with a neighbouring group having lost one instead, and the graft can gain a further bond to the surface. The equation shows neither.", "No rate is given, since the barrier or the vibrations that were calculated don't support one.", "HSE06-D3(BJ)'s exact exchange is on VASP's coarser grid (PRECFOCK = Fast). "], "states": {"about": "All of these are r²SCAN+rVV10's, unless a key names another method. An atom's number is its place in the cell, and a bonded neighbour is any atom within about 1.3 times the sum of the covalent radii, which at a saddle can be a mere contact. Energies count from the surface before the step, with any arriving gas far away. An imaginary wavenumber is from DFT's curvature along a direction that the optimiser's model gave, so its size is roughly a lower limit. Stiff vibrations are the harmonic ones above 1300 cm⁻¹, of the atoms around the reacting bonds alone. A slab's gap and edges are those of the whole thin slab at its k-points, surface states and underside included, so they aren't the material's own. Where a molecule has no bound empty level, its LUMO is a state of its box. The dipole is the whole cell's, and is positive where its positive end is on top. Bader's charges are from VASP's smooth valence density, in basins that critic2 found, and in tests lay up to 0.23 e from those of our DFT code (about 6% of Si's, and 10% of H's). ", "in_order": [{"state": "the surface before the step", "is": "a minimum", "lengths_Å": {"O114–H115": 0.96}, "stiff_vibrations_per_cm": [3913], "bonded_neighbours_Å": {"O114": "H115 0.96, Zr111 1.92", "H115": "O114 0.96"}, "bader_charges_e": {"O114": -1.32, "H115": 0.69}, "gap_eV": {"r²SCAN+rVV10": 6.41, "HSE06-D3(BJ)": 7.47}, "band_edges_from_the_vacuum_eV": {"r²SCAN+rVV10": {"highest_filled": -7.67, "lowest_empty": -1.26}, "HSE06-D3(BJ)": {"highest_filled": -8.6, "lowest_empty": -1.13}}, "dipole_e_Å": 0.38}, {"state": "the arriving gas", "is": "a molecule of SiC₅H₁₅N", "lengths_Å": {"Si119–N133": 1.73}, "bonded_neighbours_Å": {"Si119": "N133 1.73, C120 1.87, C124 1.87, C128 1.88", "N133": "C132 1.45, C134 1.45, Si119 1.73"}, "bader_charges_e": {"Si119": 2.87, "N133": -1.52}, "homo_lumo_gap_eV": {"r²SCAN+rVV10": 4.74, "HSE06-D3(BJ)": 5.12}}, {"state": "the adsorbed complex", "is": "a minimum off the path, the lowest that was found with the gas whole, which may lie at another site", "energy_eV": -0.98, "lengths_Å": {"Si119–N133": 1.81, "N133–Zr111": 2.54, "C134–Zr111": 3.22}, "stiff_vibrations_per_cm": [3896], "bonded_neighbours_Å": {"Zr111": "O114 1.94, O98 1.99, O112 2.03, O116 2.08, O104 2.43, N133 2.54", "Si119": "N133 1.81, C124 1.86, C128 1.87, C120 1.87", "N133": "C132 1.48, C134 1.49, Si119 1.81, Zr111 2.54", "C134": "H138 1.09, H140 1.09, H139 1.10, N133 1.49"}, "bader_charges_e": {"Zr111": 2.68, "Si119": 2.82, "N133": -1.49, "C134": 0.34, "sum over the atoms from the gas": 0.08}, "gap_eV": {"r²SCAN+rVV10": 5.52, "HSE06-D3(BJ)": 6.5}, "dipole_e_Å": 0.67, "other_bonds_since_the_reactants": "Zr111–N133 formed"}, {"state": "the path's start", "is": "a minimum", "energy_eV": -0.9, "lengths_Å": {"H115–N133": 1.59, "Si119–O114": 3.67, "O114–H115": 1.04, "Si119–N133": 1.77}}, {"state": "saddle 1", "is": "a saddle", "energy_eV": -0.41, "lengths_Å": {"H115–N133": 1.03, "Si119–O114": 2.34, "O114–H115": 1.91, "Si119–N133": 1.89}, "angles_deg": {"O114–H115–N133": 118, "Si119–N133–H115": 101, "H115–O114–Si119": 65, "N133–Si119–O114": 74}, "stiff_vibrations_per_cm": [1464, 3284], "bonded_neighbours_Å": {"O114": "Zr111 1.83", "H115": "N133 1.03", "Si119": "C124 1.86, C120 1.87, C128 1.89, N133 1.89", "N133": "H115 1.03, C134 1.49, C132 1.49, Si119 1.89"}, "bader_charges_e": {"O114": -1.21, "H115": 0.52, "Si119": 2.82, "N133": -1.41}, "gap_eV": {"r²SCAN+rVV10": 5.32, "HSE06-D3(BJ)": 6.14}, "dipole_e_Å": 0.31}, {"state": "intermediate 1", "is": "a minimum", "energy_eV": -0.51, "lengths_Å": {"H115–N133": 1.02, "Si119–O114": 1.87, "O114–H115": 2.12, "Si119–N133": 2.0}}, {"state": "intermediate 2", "is": "a minimum", "energy_eV": -0.53, "lengths_Å": {"H115–N133": 1.02, "Si119–O114": 1.85, "O114–H115": 2.1, "Si119–N133": 2.02}}, {"state": "saddle 2", "is": "a saddle", "energy_eV": -0.52, "lengths_Å": {"H115–N133": 1.02, "Si119–O114": 1.82, "O114–H115": 2.1, "Si119–N133": 2.08}, "angles_deg": {"O114–H115–N133": 98, "Si119–N133–H115": 102, "H115–O114–Si119": 79, "N133–Si119–O114": 78}, "stiff_vibrations_per_cm": [1449, 3430], "bonded_neighbours_Å": {"O114": "Si119 1.82, Zr111 1.87", "H115": "N133 1.02", "Si119": "O114 1.82, C124 1.88, C120 1.91, C128 1.93, N133 2.08", "N133": "H115 1.02, C134 1.48, C132 1.48, Si119 2.08"}, "bader_charges_e": {"O114": -1.35, "H115": 0.46, "Si119": 2.88, "N133": -1.28}, "gap_eV": {"r²SCAN+rVV10": 4.33, "HSE06-D3(BJ)": 5.07}, "dipole_e_Å": -0.05}, {"state": "the path's end", "is": "a minimum", "energy_eV": -1.38, "lengths_Å": {"H115–N133": 1.01, "Si119–O114": 1.66, "O114–H115": 3.56, "Si119–N133": 3.61}, "stiff_vibrations_per_cm": [1458, 3483], "bonded_neighbours_Å": {"O114": "Si119 1.66, Zr111 1.92", "H115": "N133 1.01", "Si119": "O114 1.66, C128 1.86, C124 1.86, C120 1.87", "N133": "H115 1.01, C134 1.45, C132 1.46"}, "bader_charges_e": {"O114": -1.43, "H115": 0.4, "Si119": 2.9, "N133": -1.14}, "gap_eV": {"r²SCAN+rVV10": 3.62, "HSE06-D3(BJ)": 4.52}, "dipole_e_Å": 0.14}, {"state": "the surface after the step", "is": "a minimum", "lengths_Å": {"Si119–O114": 1.66}, "bonded_neighbours_Å": {"O114": "Si119 1.66, Zr111 1.93", "Si119": "O114 1.66, C128 1.86, C120 1.86, C124 1.87"}, "bader_charges_e": {"O114": -1.44, "Si119": 2.9}, "gap_eV": {"r²SCAN+rVV10": 5.72, "HSE06-D3(BJ)": 6.53}, "band_edges_from_the_vacuum_eV": {"r²SCAN+rVV10": {"highest_filled": -7.03, "lowest_empty": -1.31}, "HSE06-D3(BJ)": {"highest_filled": -7.7, "lowest_empty": -1.17}}, "dipole_e_Å": 0.31}, {"state": "the leaving gas", "is": "a molecule of C₂H₇N", "lengths_Å": {"H115–N133": 1.01}, "stiff_vibrations_per_cm": [1473, 3494], "bonded_neighbours_Å": {"H115": "N133 1.01", "N133": "H115 1.01, C134 1.45, C132 1.45"}, "bader_charges_e": {"H115": 0.4, "N133": -1.14}, "homo_lumo_gap_eV": {"r²SCAN+rVV10": 5.13, "HSE06-D3(BJ)": 5.61}}]}, "structures": {"about": "Positions in Å of the reacting groups and the atoms that hold them, with the vacuum along +z. The slab is periodic in its plane, so two bonded atoms may be printed a cell apart. The minima and saddles are r²SCAN+rVV10's.", "the path's start": "Zr111 2.57 11.32 15.38; O114 1.34 10.79 16.71; H115 0.45 10.27 16.72; Si119 -1.35 8.62 17.92; C120 0.14 7.60 18.38; H121 1.03 8.23 18.45; H122 0.00 7.12 19.35; H123 0.35 6.81 17.65; C124 -1.71 9.86 19.26; H125 -1.80 9.36 20.23; H126 -2.65 10.40 19.09; H127 -0.91 10.60 19.33; C128 -2.82 7.52 17.58; H129 -3.67 8.10 17.21; H130 -3.15 6.99 18.49; H131 -2.59 6.77 16.83; C132 -0.64 8.67 15.29; N133 -0.93 9.52 16.46; C134 -1.81 10.63 16.08; H135 0.05 7.87 15.56; H136 -0.18 9.27 14.51; H137 -1.56 8.22 14.88; H138 -1.96 11.29 16.94; H139 -2.79 10.28 15.72; H140 -1.34 11.21 15.28", "saddle 1": "Zr111 2.64 11.36 15.41; O114 1.52 10.85 16.76; H115 0.09 10.26 15.64; Si119 -0.01 9.42 17.81; C120 1.51 8.32 17.79; H121 2.37 8.86 18.18; H122 1.35 7.41 18.37; H123 1.75 8.01 16.76; C124 -0.15 10.87 18.97; H125 0.67 10.80 19.69; H126 -1.09 10.85 19.53; H127 -0.04 11.82 18.47; C128 -1.37 8.24 18.39; H129 -2.38 8.65 18.33; H130 -1.18 8.02 19.45; H131 -1.36 7.27 17.87; C132 -0.98 8.53 15.28; N133 -0.69 9.76 16.08; C134 -1.85 10.68 16.08; H135 -0.15 7.83 15.38; H136 -1.09 8.81 14.23; H137 -1.90 8.07 15.63; H138 -1.57 11.61 16.58; H139 -2.69 10.21 16.61; H140 -2.16 10.89 15.05", "saddle 2": "Zr111 2.64 11.36 15.37; O114 1.43 10.86 16.71; H115 -0.36 10.79 15.61; Si119 0.35 9.97 17.86; C120 1.84 8.89 18.33; H121 2.77 9.47 18.42; H122 1.69 8.33 19.26; H123 2.00 8.13 17.55; C124 -0.02 11.50 18.89; H125 0.92 11.91 19.27; H126 -0.69 11.31 19.72; H127 -0.46 12.28 18.26; C128 -0.95 8.72 18.56; H129 -1.98 9.08 18.58; H130 -0.66 8.55 19.60; H131 -0.95 7.73 18.08; C132 -0.62 8.81 15.32; N133 -0.80 10.04 16.13; C134 -2.24 10.37 16.28; H135 0.45 8.62 15.18; H136 -1.10 8.91 14.35; H137 -1.06 7.96 15.85; H138 -2.34 11.18 17.00; H139 -2.78 9.50 16.62; H140 -2.65 10.67 15.31", "the path's end": "Zr111 2.72 11.43 15.35; O114 1.83 11.23 17.04; H115 -0.89 11.26 14.75; Si119 1.01 11.90 18.32; C120 2.29 12.39 19.58; H121 2.99 13.12 19.17; H122 1.83 12.83 20.47; H123 2.87 11.52 19.92; C124 0.09 13.40 17.72; H125 0.78 14.16 17.34; H126 -0.49 13.86 18.53; H127 -0.60 13.12 16.93; C128 -0.14 10.62 19.03; H129 -0.90 10.35 18.31; H130 -0.63 11.00 19.93; H131 0.40 9.71 19.31; C132 -0.94 9.39 15.56; N133 -1.16 10.83 15.64; C134 -2.53 11.18 15.97; H135 0.10 9.19 15.29; H136 -1.60 8.88 14.84; H137 -1.12 8.95 16.55; H138 -2.66 12.27 15.89; H139 -2.74 10.89 17.00; H140 -3.28 10.69 15.33"}, "notes_on_the_results": {"doubts": ["In the adsorbed complex, from which the barrier counts, the gas is bonded to Zr111 and not to the reacting site. It binds there by 0.98 eV in r²SCAN+rVV10, so much of that value may be its release, and not the reaction's own barrier."]}, "run_times": ["search for the lowest product with the learned potential PET-MAD and D3(BJ), 5 runs (117 to 140 atoms): 544 to 877 s each on 16 vCPUs (AMD EPYC, Intel Xeon).", "first guesses at the step's saddles with the learned potential PET-MAD and D3(BJ), 5 runs (117 to 140 atoms): 393 to 622 s each on 16 vCPUs (AMD EPYC).", "relaxations with a learned potential, and not DFT, 6 runs (115 to 140 atoms): 36 to 68 s each on one shared H100.", "checks of the proposed structures with the learned potential PET-MAD and D3(BJ), 6 runs (117 to 140 atoms): 30 to 481 s each on 8 vCPUs (AMD EPYC, Intel Xeon).", "r²SCAN+rVV10 relaxation in VASP, with the learned potential PET-MAD choosing the steps, 31 runs (112 to 140 atoms): 310 to 1,468 s each on 32 vCPUs (AMD EPYC, Intel Xeon).", "r²SCAN+rVV10 single point in VASP, after a rough start in RPBE, 37 runs (112 to 140 atoms): 266 to 1,357 s each on 32 vCPUs (AMD EPYC, Intel Xeon).", "r²SCAN+rVV10 relaxation of a molecule in VASP, with the learned potential PET-MAD choosing the steps, 5 runs (3 to 22 atoms): 92 to 1,838 s each on 8 vCPUs (AMD EPYC, Intel Xeon).", "r²SCAN+rVV10 single point of a molecule in VASP, after a rough start in RPBE, 5 runs (3 to 22 atoms): 86 to 244 s each on 8 vCPUs (AMD EPYC, Intel Xeon).", "search for the step's paths with the learned potential PET-MAD and D3(BJ) (140 atoms): 6,197 s on 16 vCPUs (Intel Xeon).", "searches for saddles and their ends with a learned potential, and not DFT, 3 runs (140 atoms): 64 to 353 s each on one shared H100.", "turning groups about their bonds, with no energies: 3 s on 4 vCPUs (Intel Xeon).", "r²SCAN+rVV10 search for saddles and their ends in VASP, with the learned potential PET-MAD choosing the steps, 2 runs (140 atoms): 11,607 to 17,149 s each on 32 vCPUs (AMD EPYC).", "relaxations with the learned potential PET-MAD and D3(BJ), 2 runs (130 atoms): 111 to 233 s each on 16 vCPUs (AMD EPYC).", "rev-vdW-DF2 single point in VASP, after a rough start in RPBE, 7 runs (118 to 140 atoms): 646 to 846 s each on 16 vCPUs (AMD EPYC, Intel Xeon).", "RPBE single point in VASP, after a rough start in RPBE, 7 runs (118 to 140 atoms): 459 to 658 s each on 16 vCPUs (AMD EPYC, Intel Xeon).", "HSE06-D3(BJ) single point in VASP, after a rough start in RPBE, 7 runs (118 to 140 atoms): 595 to 2,248 s each on 32 vCPUs (AMD EPYC, Intel Xeon).", "rev-vdW-DF2 single point of a molecule in VASP, after a rough start in RPBE, 2 runs (10 to 22 atoms): 59 to 774 s each on 8 vCPUs (AMD EPYC).", "RPBE single point of a molecule in VASP, after a rough start in RPBE, 2 runs (10 to 22 atoms): 37 to 470 s each on 8 vCPUs (AMD EPYC).", "HSE06-D3(BJ) single point of a molecule in VASP, after a rough start in RPBE, 2 runs (10 to 22 atoms): 42 to 211 s each on 8 vCPUs (AMD EPYC).", "r²SCAN+rVV10 force constants by finite differences in VASP, 6 runs (118 to 140 atoms): 2,007 to 9,098 s each on 32 vCPUs (AMD EPYC).", "r²SCAN+rVV10 force constants by finite differences in VASP, 2 runs (10 to 22 atoms): 859 to 4,132 s each on 8 vCPUs (AMD EPYC)."]}